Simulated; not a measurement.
{"formula": "AgPbAsTe3", "space_group": "P2_1/m", "property": "orbital make-up of the electronic states", "method": {"name": "r²SCAN+rVV10, with Löwdin's projections of the states", "program": "our DFT code", "known_error": "In our tests on 61 crystals, our DFT code and VASP agreed within 0.05 eV on a centre and 1 point on a share nine times in ten, but another choice of orbitals often changes a share by 10 to 60% of itself, and typically moves a centre by 0.1 eV, or by 0.3 for an early metal's d and 0.7 for a metal's p."}, "notes": ["Our DFT code projects the states on free atoms' orbitals, made orthogonal by Löwdin's method, and our own script averages over energy, so counts and shares are approximate.", "A shell's centre is the mean energy of the middle 80% of its filled states, over all its element's atoms, and its marks are the means around their 10% and 90% points. Its count includes its share of the bonds, so a formally empty shell has one too.", "Energies are from the valence-band top, and states are counted down to −12 eV, or −17 for Pb 6s, Pb 6p, As 4s, As 4p, Te 5s and Te 5p. A shell may have gaps between its marks, so its centre is a mean and needn't be a level. Weight in a distant band can pull a mark far out, and the centre too.", "The shares of the highest filled and the lowest empty state are means over any states that are degenerate with them. Those within 0.3 eV can differ, since a flatter band nearby can outweigh that state.", "The rest of the states lies in shells that aren't named, such as most elements' outer s, or in no orbital, as between the atoms. Most metals' empty p shells aren't projected on, so their neighbours' counts and shares take in part of that weight.", "These states are calculated without spin–orbit coupling, which would split Pb 6p and Te 5p.", "The remaining notes are on the crystal's structure and ground state.", "r²SCAN+rVV10 puts Cu's and Ag's filled d levels too high, so such a compound's gap is typically 0.6 to 1.1 eV too narrow, and can close.", "With spin–orbit coupling a gap in r²SCAN+rVV10 is usually too narrow, so it needn't be nearer the real one than the gap without."], "values": {"filled_shells": {"Ag 4d": {"electrons_per_atom": 9.9, "centre_eV": -4.24, "lower_mark_eV": -5.0, "upper_mark_eV": -2.7}, "Pb 6s": {"electrons_per_atom": 1.9, "centre_eV": -7.84, "lower_mark_eV": -10.2, "upper_mark_eV": -2.8}, "Pb 6p": {"electrons_per_atom": 1.9, "centre_eV": -3.38, "lower_mark_eV": -10.0, "upper_mark_eV": -1.0}, "As 4s": {"electrons_per_atom": 1.9, "centre_eV": -10.57, "lower_mark_eV": -13.4, "upper_mark_eV": -3.1}, "As 4p": {"electrons_per_atom": 3.0, "centre_eV": -3.96, "lower_mark_eV": -9.1, "upper_mark_eV": -1.7}, "Te 5s": {"electrons_per_atom": 1.8, "centre_eV": -10.86, "lower_mark_eV": -12.6, "upper_mark_eV": -6.6}, "Te 5p": {"electrons_per_atom": 4.3, "centre_eV": -2.4, "lower_mark_eV": -5.6, "upper_mark_eV": -0.6}}, "shares_within_0.3_eV_of_the_valence_band_top_percent": {"Te 5p": 78, "Ag 4d": 7, "Pb 6p": 4, "As 4s": 3, "As 4p": 2, "Pb 6s": 2, "Te 5s": 1, "the rest": 2}, "shares_within_0.3_eV_of_the_conduction_band_bottom_percent": {"Pb 6p": 40, "As 4p": 26, "Te 5p": 21, "Te 5s": 5, "Ag 4d": 2, "the rest": 5}, "shares_of_the_highest_filled_state_percent": {"Te 5p": 80, "Ag 4d": 7, "As 4s": 4, "Pb 6p": 3, "Pb 6s": 3, "As 4p": 1, "the rest": 2}, "shares_of_the_lowest_empty_state_percent": {"As 4p": 43, "Pb 6p": 20, "Te 5p": 19, "Te 5s": 14, "Pb 6s": 1, "the rest": 3}}, "structure": {"cell": {"a": 8.576, "b": 4.234, "c": 9.721, "beta": 102.76}, "sites": [["Ag", "2e", 0.0677, 0.25, 0.0915], ["Pb", "2e", 0.206, 0.25, 0.7823], ["As", "2e", 0.6783, 0.25, 0.6194], ["Te", "2e", 0.1052, 0.25, 0.385], ["Te", "2e", 0.5608, 0.25, 0.342], ["Te", "2e", 0.7244, 0.25, 0.9714]], "relaxed_in": "r²SCAN+rVV10", "starting_structure": "a calculated one from the Alexandria database"}, "ground_state": {"method": "r²SCAN+rVV10", "program": "our DFT code", "energy_above_hull_meV_per_atom": 44, "magnetic_order": "none"}, "run_times": {"this_property": ["Our DFT code, r²SCAN+rVV10 single point with density of states (12 atoms, 84 k-points, 546-point k-mesh for the density of states): 53 s on 16 vCPUs (Intel Xeon)."]}}